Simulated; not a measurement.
{"step": "AlCl3* → AlCl2* + Cl*", "covered_by": "Cl*, 7 in the cell, or 7.5 a nm²", "face": "NiAl(110)", "about": "Part of a network of reactions for the thermal atomic layer deposition of NiAl on itself. The slab was cut from the crystal at rev-vdW-DF2's lattice (a = 2.881 Å), and is 6.2 Å thick, with its lowest 50% of atoms held and Al and Ni outermost. In rev-vdW-DF2 it had the lowest surface energy of 8 endings of 5 low-index faces that aren't polar, each in its smallest cell, at chemical potentials midway between those of the film's equilibria with its two neighbouring solids. In rev-vdW-DF2's tests of this slab with Cl, CO and an adatom, a finer k-mesh than the energies' moved an energy of adsorption by up to 0.02 eV (1.2%), a wider cell (where the site was the same) by 0.01 eV (1.1%), and more held layers by 0.04 eV (2.9%), where the percentages are of those energies' mean size.", "method": "Plane-wave PAW DFT in our DFT code. rev-vdW-DF2 made the structures and vibrations, from starts that learned potentials proposed, and r²SCAN+rVV10, optB88-vdW and RPBE are single points on those structures. optB88-vdW is close kin to rev-vdW-DF2, so their agreement shows little. RPBE has no dispersion, so it binds large fragments too weakly, to the slab and to each other. A star marks what is adsorbed. Energies are electronic, with no zero-point energy unless they say so. PET-MAD ran with D3 dispersion. The slab is Al32Ni32, with its lowest 32 atoms held, in a cell of 0.94 nm² by 22.5 Å, with a dipole correction. Its k-mesh is 2×2 shifted for structures and 3×3 for energies, which are extrapolated from a Gaussian smearing of 0.2 eV. Each energy had a search for lower electronic states. rev-vdW-DF2's also tested for a magnet, and the other methods have spin only where it found one. In a bond or a structure the slab's atoms are marked (s) and the layer's (l), and z is from the slab's highest atom under the layer alone. Atoms count as bonded within 1.22 times the sum of their covalent radii plus 0.1 Å, and hollows of different stacking aren't told apart. Wavenumbers are with the slab held still, so by the reduced mass the stretch of a bond to one of its atoms is too low, by up to about half where that atom is much the lighter. The layer is held still too, so the stretch of a heavy atom's bond to one of its light atoms can be several times too low. The layer's copies are spectators, and whatever the equation names is added to them. Every structure has that same count, which stay whole on the slab but are arranged anew, and its energy is taken against the layer alone, as its own search arranged it, which needn't be the lowest way. What is added can squeeze the spectators into the rest of a small cell, which can cost more than on a wide face at this coverage. Only a metal atom that is added, bare or in a complex, may bond to spectators, and not if one of its ligands is their like. Any other bond to one counts as another species, and so as another step. Whether such a layer would form, or last at a process's temperature, isn't tested here. Each reactant and product is at its lowest found, in a cell of its own with the whole layer. But AlCl3* was sought by landing the free molecule, so a lower form may lie behind a barrier. A path may pass through such a form, and the values still count from the given one.", "the_layer_alone_in_rev-vdW-DF2": {"copies_by_their_bonds": {"Cl to 2 Al and 1 Ni": 7}}, "search": "The learned potential PET-MAD began 18 scans and 40 guesses with the bonds half made, tried tops in 80 further arrangements of the spectators, and refined the lowest. DFT tried 1 of its lowest paths, and a lower one may exist. Moves between sites, of the spectators too, are taken to be faster than the step.", "known_errors": ["Against 15 barriers of small molecules on Ru, Rh, Ir and NiAl, derived from measurements (three are those of functionals that match molecular beams, one of them RPBE), the mean absolute error was 0.41 eV (46% of the mean size) in rev-vdW-DF2, 0.50 (55%) in r²SCAN+rVV10, 0.35 (39%) in optB88-vdW and 0.16 (18%) in RPBE. On average rev-vdW-DF2 put the 7 from the gas 0.56 eV (77%) too low, the 5 splittings on the surface 0.29 eV (31%) too low and the 3 recombinations 0.28 eV (22%) too high. In rev-vdW-DF2, 29 differences between them of over 0.2 eV (0.87 on average) were 58% off, and 86% had the right sign. So rev-vdW-DF2 missed our pass mark (0.2 eV and 25%, with differences under 50% off and 85% right in sign). RPBE met it. Trends between faces are barely tested. No measured case had a halogen, a precursor or a large ligand, or was on Mo or a silicide.", "In all 26 whole reactions that were checked against tabulated enthalpies (of metal halides, carbonyls and RuO₄), all four methods put the way from the gaseous precursor to the film too far uphill, by a mean 1.6 to 1.9 eV a molecule (47% to 57% of the mean size). Their spread doesn't show this error, and how it's shared among the steps is unknown.", "That check is of clean faces. Among spectators only two values were checked, water's binding among O on Ru and CO's barrier to burning among O on Rh (with 0.44 of a layer, against the measured 0.5), and the mean absolute error was 0.18 eV (20% of the mean size) in rev-vdW-DF2, 0.33 (37%) in r²SCAN+rVV10, 0.18 (21%) in optB88-vdW and 0.27 (30%) in RPBE. These are too few for a pass.", "A lower arrangement may exist. A fragment that is no step's reactant has seldom had such a start.", "Of 161 random states and tops on covered faces, a search twice as long from another seed found one lower by over 0.1 eV for 29 (18%), by 1.12 eV at most, and only a higher one for 25. It found one for 1 of the 2 that had none.", "In 14 random cases with no spin in the narrower cells, VASP's r²SCAN+rVV10 gave the saddles' heights over their two ends within 0.008 eV of this program's on average (1.0% of their mean size), and 0.04 eV at worst."], "outcome": "The top is a saddle that was converged on DFT's forces, with a negative curvature along its mode. DFT relaxations from its two sides gave the structures before and after it. Those could stop at 0.05 eV/Å, so either may be a shelf and no true minimum.", "top_above_the_reactants_eV": {"covered": {"rev-vdW-DF2": 0.8, "r²SCAN+rVV10": 0.84, "optB88-vdW": 0.9, "RPBE": 1.08, "range": "0.28 eV, 31% of their mean size (0.10 eV without RPBE)"}, "clean": {"rev-vdW-DF2": 0.35, "r²SCAN+rVV10": 0.31, "optB88-vdW": 0.4, "RPBE": 0.47}}, "top_above_the_free_molecule_eV": {"covered": {"rev-vdW-DF2": 0.3, "r²SCAN+rVV10": 0.21, "optB88-vdW": 0.35, "RPBE": 2.13, "range": "1.92 eV, 257% of their mean size (0.14 eV without RPBE)", "signs": "agree"}, "clean": {"rev-vdW-DF2": -1.34, "r²SCAN+rVV10": -1.52, "optB88-vdW": -1.33, "RPBE": -0.32}}, "rise_of_the_top_from_the_clean_face_eV": {"rev-vdW-DF2": 1.64, "r²SCAN+rVV10": 1.73, "optB88-vdW": 1.68, "RPBE": 2.44, "range": "0.80 eV, 43% of their mean size (0.09 eV without RPBE)", "signs": "agree"}, "rates": {"about": "By transition-state theory, at kT/h over the highest in free energy of the top and the two sides, with no tunnelling, diffusion or count of equivalent paths. Where two fragments meet, a constant is per site, and is to be multiplied by both coverages. The adsorbate's atoms vibrate harmonically on a rigid slab, with imaginary modes and those under 50 cm⁻¹ raised to that, which understates the entropy of what is loosely bound. They leave out the layer's own vibrations and the entropy of its arrangements. The products apart have no energy here, so no rise to them is counted.", "°C": [200, 300, 400], "forward": {"rev-vdW-DF2_zero_point_change_to_the_top_eV": -0.01, "rev-vdW-DF2_prefactor_over_the_top_at_300_°C_per_s": "2.1e+12", "log10_rate_constant_per_s": {"rev-vdW-DF2": [3.9, 5.4, 6.4], "r²SCAN+rVV10": [3.5, 5.0, 6.1], "optB88-vdW": [2.9, 4.5, 5.7], "RPBE": [0.9, 2.9, 4.3], "range": [3.0, 2.5, 2.1], "range_without_RPBE": [1.0, 0.9, 0.7]}}, "from_the_gas": {"about": "Of an ideal gas that is trapped at every collision, and then either leaves or takes this step, on 15 sites a nm². It assumes a free way to where the path begins, which may be a ready hole in the layer, so the real chance may be orders of magnitude lower.", "collisions_per_site_and_s_at_10_Pa": [7000.0, 6400.0, 5900.0], "log10_chance_per_collision_if_the_way_in_is_free": {"rev-vdW-DF2": [-8.6, -7.9, -7.3], "r²SCAN+rVV10": [-7.7, -7.1, -6.7], "optB88-vdW": [-9.2, -8.4, -7.7], "RPBE": [-28.1, -24.0, -21.0], "range": [20.4, 16.9, 14.3], "range_without_RPBE": [1.5, 1.3, 1.0]}}}, "in_rev-vdW-DF2": {"apart": {"AlCl3*": "Al to 1 Ni; Cl to 1 Al", "Cl*": "Cl to 2 Al and 1 Ni"}, "along_the_path": {"before": {"eV_against_the_top_on_the_structures_mesh": -0.47, "parting_Al1–Cl2_Å": 2.17, "bonded": "Al to 1 Al and 1 Ni; Cl to 1 Ni"}, "top": {"eV_against_the_top_on_the_structures_mesh": 0.0, "parting_Al1–Cl2_Å": 3.18, "bonded": "Al to 2 Al and 1 Ni; Cl to 2 Al and 1 Ni; Cl to 1 Ni"}, "after": {"eV_against_the_top_on_the_structures_mesh": -0.01, "parting_Al1–Cl2_Å": 3.27, "bonded": "Al to 2 Al and 1 Ni; Cl to 2 Al and 1 Ni; Cl to 1 Ni"}}, "at_the_top": {"bonds_to_the_slab_Å": {"Al1–Ni(s)": [2.3], "Al1–Al(s)": [3.05, 3.05], "Cl2–Ni(s)": [2.32], "Cl2–Al(s)": [2.47, 2.64], "Cl4–Ni(s)": [2.58]}, "own_bonds_Å": {"Al1–Cl3": 2.11, "Al1–Cl4": 2.21}, "bader_charge_e": -0.2, "bader_charges_e": {"Al1": 2.0, "Cl2": -0.7, "Cl3": -0.78, "Cl4": -0.72}, "work_function_eV": {"the_layer_alone": 5.04, "with_it": 5.48}, "wavenumbers_cm-1": "64 72 90 122 126 130 146 195 209 222 401 528", "to_the_nearest_spectators_Å": ["Cl2–Cl(l) 3.03", "Cl2–Cl(l) 3.12", "Al1–Cl(l) 3.20"], "structure_Å": "Al1 0.00 0.00 1.95; Cl2 -2.88 1.33 1.76; Cl3 -0.54 -0.79 3.83; Cl4 1.22 1.79 2.35; Al(s) -1.14 1.91 -0.14; Al(s) 2.20 -0.44 -0.12; Ni(s) -0.27 -0.41 -0.30; Al(s) -2.72 -0.47 0.08; Ni(s) -3.60 1.87 -0.37; Ni(s) 1.34 1.91 -0.21; Cl(l) -1.22 3.86 1.68; Cl(l) -3.41 -1.74 1.97; Cl(l) 2.18 -2.33 1.76"}}, "notes": ["In RPBE the reactant lies above the free molecule at this structure, so barriers and rates from that state mean little there."], "doubts": ["The barrier to getting through the layer from the gas has no estimate here, and may be what limits this step.", "Some of these results are doubtful; see the notes after them."], "notes_on_the_results": {"doubts": ["In rev-vdW-DF2 1 of 5 starts of AlCl3* didn't stay as they were. The lowest of those bonded to a spectator, or changed or pushed off one, 0.57 eV below the given state, which may be short-lived.", "On a rigid slab the saddle has no imaginary mode, so its lowest one is left out of the rates."]}, "run_times": ["a search for a fragment's layers with the learned potential PET-MAD (80 atoms): 1,263 s on 16 vCPUs (AMD EPYC).", "anneals by molecular dynamics, and relaxations with a learned potential, and not DFT (71 atoms): 109 s on one shared H100.", "relaxations with a learned potential, and not DFT (71 atoms): 2 s on one shared H100.", "rev-vdW-DF2 relaxation of a slab in our DFT code, 4 runs (71 atoms): 41 to 51 s each on 16 vCPUs (AMD EPYC).", "rev-vdW-DF2 single point on a slab in our DFT code, with a search for lower electronic states, 3 runs (71 to 75 atoms): 35 to 230 s each on 16 vCPUs (AMD EPYC, Intel Xeon).", "a search for a fragment's poses with the learned potential PET-MAD (68 atoms): 430 s on 16 vCPUs (AMD EPYC).", "a search for a step's saddles with the learned potential PET-MAD, 2 runs (68 to 75 atoms): 495 to 909 s each on 16 vCPUs (AMD EPYC, Intel Xeon).", "a search for a fragment's poses among spectators with the learned potential PET-MAD (75 atoms): 266 s on 16 vCPUs (AMD EPYC).", "rev-vdW-DF2 search for a saddle and its ends in our DFT code, with the learned potential PET-MAD choosing the steps (75 atoms): 256 s on 16 vCPUs (AMD EPYC).", "r²SCAN+rVV10 single point on a slab in our DFT code, with a search for lower electronic states, 2 runs (71 to 75 atoms): 85 to 96 s each on 16 vCPUs (AMD EPYC).", "optB88-vdW single point on a slab in our DFT code, with a search for lower electronic states, 2 runs (71 to 75 atoms): 33 to 83 s each on 16 vCPUs (AMD EPYC, Intel Xeon).", "RPBE single point on a slab in our DFT code, with a search for lower electronic states, 2 runs (71 to 75 atoms): 26 to 37 s each on 16 vCPUs (AMD EPYC, Intel Xeon).", "rev-vdW-DF2 force constants of an adsorbate by finite differences in our DFT code (75 atoms): 406 s on 16 vCPUs (Intel Xeon)."]}